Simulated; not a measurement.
{"formula": "MgHgSnS4", "space_group": "Imma", "property": "orbital make-up of the electronic states", "method": {"name": "r²SCAN, with Löwdin's projections of the states", "program": "our DFT code", "known_error": "In our tests on 61 crystals, our DFT code and VASP agreed within 0.05 eV on a centre and 1 point on a share nine times in ten, but another choice of orbitals often changes a share by 10 to 60% of itself, and typically moves a centre by 0.1 eV, or by 0.3 for an early metal's d and 0.7 for a metal's p."}, "notes": ["Our DFT code projects the states on free atoms' orbitals, made orthogonal by Löwdin's method, and our own script averages over energy, so counts and shares are approximate.", "A shell's centre is the mean energy of the middle 80% of its filled states, over all its element's atoms, and its marks are the means around their 10% and 90% points. Its count includes its share of the bonds, so a formally empty shell has one too.", "Energies are from the valence-band top, and states are counted down to −17 eV. A shell may have gaps between its marks, so its centre is a mean and needn't be a level. Weight in a distant band can pull a mark far out, and the centre too.", "The shares of the highest filled and the lowest empty state are means over any states that are degenerate with them. Those within 0.3 eV can differ, since a flatter band nearby can outweigh that state.", "The rest of the states lies in shells that aren't named, such as most elements' outer s, or in no orbital, as between the atoms. At the lowest empty state it is so large that the named shells are a poor description. Most metals' empty p shells aren't projected on, so their neighbours' counts and shares take in part of that weight.", "These states are calculated without spin–orbit coupling, which would split Hg 5d and Sn 5p."], "caution": "The crystal's structure or ground state is in some doubt; see the notes after the results.", "structure": {"cell": {"a": 7.618, "b": 7.727, "c": 10.667}, "sites": [["Mg", "4c", 0.25, 0.25, 0.25], ["Hg", "4e", 0, 0.25, 0.6524], ["Sn", "4a", 0, 0, 0], ["S", "8h", 0, 0.0296, 0.236], ["S", "8i", 0.2312, 0.25, 0.0048]], "relaxed_in": "r²SCAN", "starting_structure": "a calculated one from the Alexandria database"}, "values": {"filled_shells": {"Hg 5d": {"electrons_per_atom": 9.9, "centre_eV": -6.02, "lower_mark_eV": -6.6, "upper_mark_eV": -4.4}, "Sn 5s": {"electrons_per_atom": 1.2, "centre_eV": -7.7, "lower_mark_eV": -13.3, "upper_mark_eV": -4.9}, "Sn 5p": {"electrons_per_atom": 2.0, "centre_eV": null, "lower_mark_eV": null, "upper_mark_eV": -2.0}, "S 3p": {"electrons_per_atom": 4.9, "centre_eV": -1.98, "lower_mark_eV": -5.2, "upper_mark_eV": -0.4}}, "shares_within_0.3_eV_of_the_valence_band_top_percent": {"S 3p": 92, "Hg 5d": 4, "the rest": 3}, "shares_within_0.3_eV_of_the_conduction_band_bottom_percent": {"S 3p": 38, "Sn 5s": 27, "Hg 5d": 1, "Sn 5p": 1, "the rest": 34}, "shares_of_the_highest_filled_state_percent": {"S 3p": 94, "Hg 5d": 4, "the rest": 2}, "shares_of_the_lowest_empty_state_percent": {"S 3p": 30, "Sn 5s": 27, "the rest": 43}}, "ground_state": {"method": "r²SCAN", "program": "our DFT code", "energy_above_hull_meV_per_atom": 3, "magnetic_order": "none"}, "notes_on_the_results": {"notes": ["Part of Sn 5p lies far down, among the s bands, which pull its lower mark down to −12.5 eV, and can pull its centre too, which comes out at −5.86 eV, so neither is given as a value.", "The remaining notes are on the crystal's structure and ground state.", "Without spin–orbit coupling, a narrow gap in r²SCAN of a compound of Sb, Te, Hg or Tl can be too wide as well as too narrow."]}, "run_times": {"this_property": ["Our DFT code, r²SCAN single point with density of states (14 atoms, 6×6×6 k-mesh, 10×10×10 k-mesh for the density of states): 41 s on 16 vCPUs (Intel Xeon)."]}}